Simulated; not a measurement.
{"formula": "Bi(NO3)(SeO3)", "space_group": "C2/c", "property": "band gap under pressure", "method": {"name": "r²SCAN+rVV10, from cells of slightly less and more volume with the shape and atoms relaxed, at 0 K", "program": "dft", "known_error": "In our tests of r²SCAN on nine mostly stiff crystals without moments, the gap's dE/d ln V was on average 1.0 eV from the measured one and its dE/dP 7 meV per GPa, though a soft crystal's error per GPa can be many times that."}, "notes": ["Its molecules, chains or layers are only weakly bound to one another, so the modulus, and any slope per GPa, is rough.", "The slopes leave out spin–orbit coupling, which can change them.", "The remaining notes are on the crystal's structure and ground state.", "Without spin–orbit coupling, a wide gap in r²SCAN+rVV10 of an oxide of Bi is typically within about 10% of the measured edge of absorption.", "With spin–orbit coupling a gap in r²SCAN+rVV10 is usually too narrow, so it needn't be nearer the real one than the gap without."], "caution": "Some of these results are doubtful; see the notes after them.", "structure": {"cell": {"a": 15.289, "b": 4.907, "c": 14.026, "beta": 112.85}, "sites": [["Bi", "8f", 0.1932, 0.161, 0.1022], ["N", "8f", 0.0555, 0.3443, 0.597], ["Se", "8f", 0.1342, 0.1175, 0.3289], ["O", "8f", 0.0068, 0.1439, 0.596], ["O", "8f", 0.0391, 0.4245, 0.1223], ["O", "8f", 0.1265, 0.3182, 0.57], ["O", "8f", 0.1704, 0.4452, 0.3436], ["O", "8f", 0.1977, 0.0253, 0.7631], ["O", "8f", 0.2038, 0.0369, 0.9433]], "relaxed_in": "r²SCAN+rVV10", "starting_structure": "a calculated one from the Open Quantum Materials Database"}, "values": {"gap_slope_with_pressure_meV_per_GPa": null, "gap_slope_with_log_volume_eV": null, "least_direct_gap_slope_with_log_volume_eV": null, "hydrostatic_bulk_modulus_GPa": 34.2}, "ground_state": {"method": "r²SCAN+rVV10", "program": "dft", "energy_above_hull_meV_per_atom": 0, "band_gap_eV": 3.43, "band_gap_with_spin_orbit_eV": 3.26, "magnetic_order": "none"}, "notes_on_the_results": {"notes": ["With 2% less and more volume (steps of 0.02 in ln V), and the shape and atoms relaxed, the pressure changes by +0.76 and −0.61 GPa, which is a bulk modulus of 34.2 GPa. Each 1% of volume changes a by 0.43%, b by 0.23% and c by 0.17%, and the angles too.", "The r²SCAN+rVV10 gap changes by −76 meV when squeezed and by +60 meV when stretched. Those make no single slope. The squeezed side alone gives a dE/d ln V of 3.82 eV and the stretched side 2.99, and neither counts as a result.", "The least direct gap changes by −61 meV when squeezed and by +51 meV when stretched. Those make no single slope. The squeezed side alone gives a dE/d ln V of 3.05 eV and the stretched side 2.56, and neither counts as a result.", "The remaining notes are on the crystal's structure and ground state.", "The ground state's band edges weren't searched for again with spin–orbit coupling, so its gap with that may be too wide."]}, "run_times": {"this_property": ["r²SCAN+rVV10 relaxation in a fixed cell, 9 runs (36 atoms, 108 k-points): from 20 s (1 step) to 2.7 min (8 steps) on 16 vCPUs, summing to 13 min.", "r²SCAN+rVV10 single point with band energies, 3 runs (36 atoms, 25 k-points, bands at 29 k-points): 18 to 26 s each on 16 vCPUs (Intel Xeon), summing to 64 s.", "Together these used 3.9 vCPU-hours."]}}